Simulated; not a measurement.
{"formula": "C7H7N5", "space_group": "P2_1/c", "property": "effective masses", "method": {"name": "r²SCAN+rVV10 without spin–orbit coupling or phonons, as the bare bands' conductivity masses, averaged over each edge's carriers at 300 K", "program": "The DFT code and BoltzTraP2 26.3.1"}, "notes": ["A carrier's mass is the harmonic mean over directions.", "The distance to the next band is the least at one k-point, among the states within 0.1 eV of the edge.", "Coordinates of k are in the reciprocal axes of the conventional cell.", "The remaining notes are on the crystal's structure and ground state.", "In a crystal of molecules, the gap in r²SCAN+rVV10 was typically 35 to 45% narrower than by G₀W₀ in our tests."], "caution": "Some of these results are doubtful; see the notes after them.", "values": {"electron_mass_mₑ": 2.9, "electron_masses_by_direction_mₑ": {"at 18° from the normal to the bc plane": 1.7, "at 18° from c": 4.4, "along b": 4.5}, "electron_density_of_states_mass_mₑ": 2.9, "effective_density_of_conduction_states_at_300_K_per_cm3": 1.3e+20, "conduction_bottom_at": "Γ", "distance_to_the_next_conduction_band_eV": 0.0, "hole_mass_mₑ": 7.7, "hole_masses_by_direction_mₑ": {"along b": 5.4, "at 10° from the normal to the bc plane": 7.7, "at 10° from c": 14}, "hole_density_of_states_mass_mₑ": 8.7, "effective_density_of_valence_states_at_300_K_per_cm3": 6.4e+20, "valence_top_at": "near k = (0.47, 0.34, 0.02)", "distance_to_the_next_valence_band_eV": 0.0}, "structure": {"cell": {"a": 7.129, "b": 7.827, "c": 14.669, "beta": 117.27}, "sites": [["C", "4e", 0.0417, 0.1139, 0.135], ["C", "4e", 0.1067, 0.6459, 0.9132], ["C", "4e", 0.2236, 0.5036, 0.9789], ["C", "4e", 0.3091, 0.5155, 0.0854], ["C", "4e", 0.354, 0.2313, 0.9909], ["C", "4e", 0.421, 0.1218, 0.645], ["C", "4e", 0.4461, 0.233, 0.0972], ["H", "4e", 0.0919, 0.6054, 0.5749], ["H", "4e", 0.1269, 0.1658, 0.2944], ["H", "4e", 0.1324, 0.611, 0.7016], ["H", "4e", 0.2869, 0.6315, 0.1195], ["H", "4e", 0.3667, 0.1196, 0.95], ["H", "4e", 0.489, 0.1148, 0.7278], ["H", "4e", 0.467, 0.6229, 0.3591], ["N", "4e", 0.036, 0.643, 0.8125], ["N", "4e", 0.0603, 0.2027, 0.2176], ["N", "4e", 0.0637, 0.7069, 0.4496], ["N", "4e", 0.1281, 0.542, 0.642], ["N", "4e", 0.2451, 0.1378, 0.4325]], "relaxed_in": "r²SCAN+rVV10", "starting_structure": "a measured one from the Crystallography Open Database"}, "ground_state": {"method": "r²SCAN+rVV10", "program": "dft", "energy_above_hull_meV_per_atom": 174, "magnetic_order": "none"}, "notes_on_the_results": {"notes": ["The remaining notes are on the crystal's structure and ground state.", "Its volume ends 6% smaller than in the measured structure from which it began. The calculation leaves out thermal and zero-point expansion."], "on_the_method": {"known_error": "We have no test on crystals of molecules or on bands as narrow as its holes', whose masses depend strongly on the functional, and whose real carriers often hop as small polarons."}}, "run_times": {"this_property": ["r²SCAN+rVV10 single point with band energies, 7 runs (76 atoms, 18 k-points): from 6 s (bands at 1 k-point) to 68 s (bands at 320 k-points) on 16 vCPUs (AMD EPYC), summing to 4.0 min.", "BoltzTraP2, band interpolation and Boltzmann transport (76 atoms, 8 bands, 463 irreducible k-points): 13 s on 4 vCPUs (AMD EPYC).", "Together these used 66 vCPU-minutes."]}}